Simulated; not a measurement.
{"formula": "Hf3Cu4Sn2", "space_group": "P-62m", "property": "electric field gradients and quadrupole couplings", "method": {"name": "r²SCAN", "program": "dft", "known_error": "In our tests on 74 crystals, 83 quadrupole couplings of various elements lay typically 10% from the measured ones, and within 25% four times in five, though small ones can be far off."}, "notes": ["The gradients are for atoms at rest. Vzz is the tensor's principal value of largest size. A coupling is the size of eQVzz/h, for the isotope's tabulated quadrupole moment Q (Stone, IAEA, INDC(NDS)-0833, 2021). A site's number counts its element's sites in the structure's order.", "Spin–orbit coupling is left out, which can move the gradients at and beside Hf and Sn. In our tests it moved some heavy elements' by next to nothing, and Bi's in Bi₂Se₃ by over half."], "caution": "Some of these results are doubtful; see the notes after them.", "values": {"sites": {"Hf": {"Vzz_1e21_V_per_m2": -7.6, "asymmetry": 0.44, "isotope": "177Hf", "quadrupole_coupling_size_MHz": 620, "highest_NQR_line_MHz": 130}, "Cu1": {"Vzz_1e21_V_per_m2": -7.33, "asymmetry": 0.0, "Vzz_axis": "along c", "isotope": "63Cu", "quadrupole_coupling_size_MHz": 39.0, "highest_NQR_line_MHz": 19.5}, "Cu2": {"Vzz_1e21_V_per_m2": -2.63, "asymmetry": 0.41, "Vzz_axis": "along c", "isotope": "63Cu", "quadrupole_coupling_size_MHz": 14.0, "highest_NQR_line_MHz": 7.19}, "Sn": {"Vzz_1e21_V_per_m2": -7.23, "asymmetry": 0.0}}}, "structure": {"cell": {"a": 6.53, "c": 4.202}, "sites": [["Hf", "3f", 0.3963, 0, 0], ["Cu", "1a", 0, 0, 0], ["Cu", "3g", 0.7755, 0, 0.5], ["Sn", "2d", "1/3", "2/3", 0.5]], "relaxed_in": "r²SCAN", "starting_structure": "a calculated one from the Alexandria database"}, "ground_state": {"method": "r²SCAN", "program": "dft", "energy_above_hull_meV_per_atom": 62, "magnetic_order": "none"}, "notes_on_the_results": {"notes": ["By Löwdin's projections, Cu1's d orbitals hold 9.65 electrons, and dxy + dx²−y² − (dxz + dyz)/2 − dz² is −0.06, with z along the axis of Vzz; Cu2's d orbitals hold 9.71 electrons, and dxy + dx²−y² − (dxz + dyz)/2 − dz² is −0.01, with z along the axis of Vzz. These counts move charge from anions to cations, so they compare only between sites with like neighbours, and to about 0.03 electron. A positive imbalance makes Vzz more positive, but uneven p orbitals, which aren't counted, often outweigh it.", "At Hf and Sn, a coarser mesh of k-points may change the gradient by up to a quarter, or by 0.04 × 10²¹ V/m² where it is small."]}, "run_times": {"this_property": ["r²SCAN single point with electric field gradients (9 atoms, 3,380 k-points): 42 s on 16 vCPUs (Intel Xeon).", "r²SCAN single point with electric field gradients (9 atoms, 1,500 k-points): 38 s on 4 vCPUs (AMD EPYC).", "r²SCAN single point (9 atoms, 768 k-points): 2.0 min on 4 vCPUs (Intel Xeon).", "Together these used 22 vCPU-minutes."]}}